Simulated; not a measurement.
{"formula": "SrAgZnGa2", "space_group": "I-4m2", "property": "orbital make-up of the electronic states", "method": {"name": "r²SCAN, with Löwdin's projections of the states", "program": "our DFT code", "known_error": "In our tests on 61 crystals, our DFT code and VASP agreed within 0.05 eV on a centre and 1 point on a share nine times in ten, but another choice of orbitals often changes a share by 10 to 60% of itself, and typically moves a centre by 0.1 eV, or by 0.3 for an early metal's d and 0.7 for a metal's p."}, "notes": ["Our DFT code projects the states on free atoms' orbitals, made orthogonal by Löwdin's method, and our own script averages over energy, so counts and shares are approximate.", "A shell's centre is the mean energy of the middle 80% of its filled states, over all its element's atoms, and its marks are the means around their 10% and 90% points. Its count includes its share of the bonds, so a formally empty shell has one too.", "In our tests against measurement (in arXiv:1505.05245 and arXiv:2007.11150), r²SCAN put the d states of Zn and Cd 1.6 to 3.2 eV too high.", "Energies are from the Fermi level, and states are counted down to −12 eV, or −17 for Zn 3d, Ga 4s and Ga 4p. A shell may have gaps between its marks, so its centre is a mean and needn't be a level. Weight in a distant band can pull a mark far out, and the centre too.", "Densities of states are of both spins, and are converged to about 5%, except beside narrow peaks and in dips. Those at the Fermi level are averaged over about 0.1 eV, so beside a steep edge they take in its tail.", "The rest of the states lies in shells that aren't named, such as most elements' outer s, or in no orbital, as between the atoms. Most metals' empty p shells aren't projected on, so their neighbours' counts and shares take in part of that weight.", "The empty d shell of Sr is projected on for the shares, and not for the counts.", "The d shell of Sr is wide enough to take in part of the neighbours' states, so its weight at the Fermi level can be too high."], "structure": {"cell": {"a": 4.464, "c": 10.564}, "sites": [["Sr", "2a", 0, 0, 0], ["Ag", "2c", 0, 0.5, 0.25], ["Zn", "2d", 0, 0.5, 0.75], ["Ga", "4e", 0, 0, 0.3788]], "relaxed_in": "r²SCAN", "starting_structure": "a calculated one from the Open Quantum Materials Database"}, "values": {"filled_shells": {"Ag 4d": {"electrons_per_atom": 9.8, "centre_eV": -5.17, "lower_mark_eV": -5.9, "upper_mark_eV": -4.2}, "Zn 3d": {"electrons_per_atom": 10.0, "centre_eV": -7.35, "lower_mark_eV": -7.7, "upper_mark_eV": -7.0}, "Ga 4s": {"electrons_per_atom": 1.4, "centre_eV": -6.32, "lower_mark_eV": -8.5, "upper_mark_eV": -1.7}, "Ga 4p": {"electrons_per_atom": 2.9, "centre_eV": -2.31, "lower_mark_eV": -6.2, "upper_mark_eV": -0.3}}, "states_at_the_fermi_level_per_eV_per_atom": 0.44, "mean_states_per_eV_per_atom_in_ranges_from_the_fermi_level": {"−1.5 to 0 eV": 0.45, "−0.3 to 0 eV": 0.47, "0 to 0.3 eV": 0.38, "0 to 1.5 eV": 0.31}, "shares_at_the_fermi_level_percent": {"Ga 4p": 56, "Sr 4d": 25, "Ga 4s": 4, "Ag 4d": 4, "Zn 3d": 1, "the rest": 10}, "states_at_the_fermi_level_per_eV_per_atom_of_its_element": {"Sr 4d": 0.55, "Ag 4d": 0.081, "Zn 3d": 0.014, "Ga 4s": 0.049, "Ga 4p": 0.61}}, "ground_state": {"method": "r²SCAN", "program": "our DFT code", "energy_above_hull_meV_per_atom": 22, "magnetic_order": "none"}, "notes_on_the_results": {"notes": ["Within 1.5 eV of the Fermi level the density of states, per eV and atom and averaged over about 0.1 eV, is highest (0.53) at −0.35 eV. It stays above half of that from −2.33 to +1.23 eV, which reaches beyond those 1.5 eV. Within 1.5 eV of the Fermi level it is lowest (0.22) at the upper end of that range."]}, "run_times": {"this_property": ["Our DFT code, r²SCAN single point with density of states, 2 runs (5 atoms, 9×9×9 k-mesh, 16×16×16 k-mesh for the density of states): 53 to 58 s each on 4 vCPUs (AMD EPYC).", "Of these, the runs added for the analysis of the shells (methods run: r²SCAN) used 3.9 vCPU-minutes.", "Of these, the runs added for the analysis of the Fermi level (methods run: r²SCAN) used 3.5 vCPU-minutes.", "A calculation may also rest on runs that weren't added for it."]}}